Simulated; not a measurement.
{"formula": "SrSc(BO3)2", "space_group": "R-3", "property": "a calculation that gave no result", "of": {"calculation": "the phonons' Boltzmann equation", "settings": {"functional": "r2SCAN", "temperature": 300, "grain": 100}}, "method": {"name": "the phonons' Boltzmann equation, for the crystal as relaxed in r²SCAN", "program": "dft"}, "notes": ["The remaining notes are on the crystal's structure and ground state.", "r²SCAN can give a metal moments that are too large, or that the real one lacks, and can choose the wrong order."], "caution": "The crystal's structure or ground state is in some doubt; see the notes after the results.", "structure": {"cell": {"a": 5.024, "c": 16.76}, "sites": [["Sr", "3a", 0, 0, 0], ["Sc", "3b", 0, 0, 0.5], ["B", "6c", 0, 0, 0.2399], ["O", "18f", 0.0391, 0.4253, 0.9081]], "relaxed_in": "r²SCAN", "starting_structure": "a calculated one from the Alexandria database"}, "ground_state": {"method": "r²SCAN", "program": "dft", "energy_above_hull_meV_per_atom": 101, "magnetic_order": "ferromagnetic", "kind_of_order_is_decided_in_this_method": false}, "notes_on_the_results": {"notes": ["The conductivity isn't settled, since in 51 of the 71 pairs of displaced supercells the electrons settled with other magnetic moments than the crystal's at rest. The supercells have other k-points and another smearing than the ground state, which can change a metal's moments too.", "The remaining notes are on the crystal's structure and ground state.", "The magnetic order is undecided, since a rougher run with opposed spins, which are slight within the atomic spheres, ended near or below parallel spins and wasn't followed up.", "The crystal's carriers and moments are those of holes in its anions' p bands. A functional without exact exchange spreads such holes too far, and so can a hybrid on the same symmetric structure. A real crystal would probably trap them, on single anions or in bonds between two, and not be a magnetic metal."]}, "run_times": {"this_calculation": ["Drawing of randomly displaced supercells: 2 s on 4 vCPUs (AMD EPYC).", "r²SCAN single point, 146 runs (spin-polarised): from 12 s (30 atoms, 40 k-points) to 2.6 min (50 atoms, 84 k-points) on 16 vCPUs, summing to 98 min.", "Together these used 26 vCPU-hours."]}}